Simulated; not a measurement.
{"formula": "CaLaMnNbO6", "space_group": "Pc", "property": "band gap", "method": {"name": "HSE06, without phonons or spin–orbit coupling", "program": "dft", "known_error": "In our tests on 44 magnetic insulators of 3d metals, HSE06 missed the measured gap, mostly an edge of absorption, by 0.7 eV on average, and was usually too wide."}, "notes": ["Whether the gap is direct is judged in the zone of the magnetic cell, which is twice as large as the crystal's primitive cell and folds its bands.", "Excitations within a partly filled d shell can absorb light far below this gap.", "The remaining notes are on the crystal's structure and ground state.", "r²SCAN+U can choose the wrong magnetic order, or give one to a crystal that really has none."], "caution": "The crystal's structure or ground state is in some doubt; see the notes after the results.", "values": {"band_gap_eV": 3.91, "gap_type": "direct", "least_direct_gap_eV": 3.91, "sizes_of_the_largest_moments_within_atomic_spheres_μB": {"Mn": 4.0}}, "structure": {"cell": {"a": 6.045, "b": 6.23, "c": 9.45, "beta": 129.16}, "sites": [["Ca", "2a", 0, 0.1552, 0], ["La", "2a", 0.4985, 0.1495, 0.4985], ["Mn", "2a", 0.2357, 0.3102, 0.7517], ["Nb", "2a", 0.8103, 0.3007, 0.2485], ["O", "2a", 0.0195, 0.0548, 0.7564], ["O", "2a", 0.1034, 0.2274, 0.5031], ["O", "2a", 0.1359, 0.3812, 0.2483], ["O", "2a", 0.5413, 0.1103, 0.2378], ["O", "2a", 0.6109, 0.2273, 0.9927], ["O", "2a", 0.6988, 0.424, 0.7496]], "relaxed_in": "r²SCAN+U (U = 1.7 eV on Mn)", "starting_structure": "a calculated one from the Alexandria database"}, "ground_state": {"method": "r²SCAN+U", "program": "dft", "energy_above_hull_meV_per_atom": 50, "band_gap_eV": 2.98, "magnetic_order": "antiferromagnetic"}, "notes_on_the_results": {"notes": ["The remaining notes are on the crystal's structure and ground state.", "The crystal lies 50 meV per atom above another structure of this formula, one from the Materials Project in space group Pc too but with its atoms arranged differently."]}, "run_times": {"this_property": ["HSE06 single point with band energies (40 atoms, 16 k-points, bands at 5 k-points, spin-polarised): 3.4 min on 32 vCPUs (Intel Xeon)."]}}